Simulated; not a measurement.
{"material": "amorphous Co₄₄Fe₃₆P₂₀", "nominal_atomic_percent": {"Co": 44.0, "Fe": 36.0, "P": 20.0}, "how_its_cells_were_made": "The learned potential PET-OMat-S 1.0 cooled 4 melts of about 100 atoms (starting temperature 1600 to 1700 K) at 17 to 19 K/ps, with its pressure corrected to DFT's, to 45% of their starting temperature, and then to 300 K in a few ps. VASP, in r²SCAN at one k-point, with collinear spin from a ferromagnetic start, then relaxed each glass's atoms and volume at 0 K. So fast a quench leaves more disorder than a real glass has, and the composition may really crystallise or unmix.", "cell": "Number 3 of 4. One cell's values scatter about the glass's.", "atoms_in_the_cell": {"Co": 44, "Fe": 36, "P": 20}, "structure": {"method": "A learned potential's quench, relaxed in r²SCAN by VASP.", "cubic_cell_side_angstrom": 10.467, "positions_angstrom": {"Co": [[4.04, 3.5, 6.68], [3.21, 4.28, 0.03], [0.42, 6.73, 6.15], [7.16, 6.26, 2.76], [3.35, 7.97, 2.79], [2.07, 2.39, 5.41], [8.38, 9.72, 4.35], [2.04, 3.16, 8.16], [5.98, 3.62, 3.04], [1.34, 7.12, 8.76], [10.01, 2.92, 4.72], [1.01, 4.64, 1.42], [2.71, 0.82, 3.48], [5.34, 8.5, 6.55], [9.36, 7.58, 8.26], [3.17, 3.1, 2.13], [1.85, 9.16, 10.1], [4.94, 6.01, 3.6], [9.49, 5.44, 2.48], [9.28, 10.39, 2.18], [8.59, 5.87, 6.62], [6.66, 10.32, 2.77], [4.89, 3.13, 8.77], [2.62, 6.33, 4.61], [5.13, 7.01, 1.26], [9.91, 2.24, 2.16], [5.15, 2.63, 0.62], [1.13, 4.88, 9.6], [6.79, 6.97, 8.03], [7.96, 4.54, 4.44], [0.82, 6.88, 3.29], [6.39, 4.57, 7.37], [7.69, 9.68, 0.52], [3.27, 5.27, 8.27], [1.36, 4.47, 3.79], [9.3, 10.09, 8.08], [4.49, 9.82, 4.21], [9.78, 6.23, 0.03], [10.13, 8.94, 5.95], [1.26, 7.12, 0.97], [9.26, 1.29, 10.15], [1.12, 2.58, 0.18], [1.08, 0.3, 6.64], [6.29, 1.99, 6.96]], "Fe": [[1.15, 0.75, 8.98], [0.21, 0.59, 4.24], [9.19, 7.83, 1.96], [6.69, 0.69, 9.31], [7.84, 1.7, 3.91], [6.42, 8.28, 4.1], [7.09, 4.72, 0.83], [2.75, 0.68, 1.12], [3.24, 6.8, 10.16], [1.96, 8.85, 4.75], [8.49, 3.4, 6.64], [2.89, 5.71, 2.23], [3.45, 1.31, 7.52], [9.94, 8.95, 10.32], [7.56, 7.07, 0.06], [3.72, 4.08, 4.29], [6.4, 0.04, 5.43], [9.35, 3.83, 0.4], [7.48, 1.89, 1.28], [5.56, 8.57, 9.67], [1.43, 9.34, 2.19], [1.94, 4.77, 6.26], [8.19, 5.25, 8.96], [4.22, 0.14, 9.8], [10.01, 3.18, 8.67], [7.24, 3.11, 9.39], [6.64, 6.35, 5.44], [5.51, 5.33, 9.58], [4.54, 5.71, 6.19], [4.93, 1.4, 2.77], [8.76, 7.12, 4.42], [4.73, 1.85, 5.05], [2.67, 7.29, 6.79], [8.97, 0.82, 5.99], [7.84, 8.5, 6.42], [3.19, 9.29, 8.01]], "P": [[4.59, 7.12, 8.18], [8.32, 1.57, 8.08], [1.32, 2.43, 3.21], [10.34, 5.59, 8.0], [10.29, 8.8, 3.75], [3.15, 2.14, 9.84], [6.06, 3.75, 5.31], [0.49, 0.5, 0.85], [3.0, 0.33, 5.57], [10.04, 5.2, 4.8], [4.24, 7.74, 4.86], [6.79, 8.26, 1.86], [0.36, 2.39, 6.7], [5.31, 0.01, 7.66], [8.21, 3.63, 2.53], [3.67, 8.82, 0.79], [0.75, 9.0, 7.98], [7.72, 8.84, 8.96], [4.87, 4.78, 1.5], [5.8, 0.46, 0.86]]}}, "density": {"method": "The volume that VASP's r²SCAN gave after the learned potential's quench.", "known_error": "Against 31 measured amorphous metals it was 3% high on average, and its root-mean-square error in a change was 9%.", "g_per_cm3": 7.56}}